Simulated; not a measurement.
{"fragment": "HfCpCl2", "formula": "HfC5H5Cl2", "abbreviations": {"Cp": "cyclopentadienyl, C5H5"}, "face": "HfSi(210)", "about": "Part of a network of reactions for the thermal atomic layer deposition of HfSi on itself. The slab was cut from the crystal at rev-vdW-DF2's lattice (a = 6.878, b = 3.778, c = 5.234 Å), and is 6.0 Å thick, with its lowest 42% of atoms held and Si outermost. In rev-vdW-DF2 it had the lowest surface energy of 39 endings of 9 low-index faces that aren't polar, each in its smallest cell, at chemical potentials midway between those of the film's equilibria with its two neighbouring solids. In rev-vdW-DF2's tests of this slab with Cl, CO and an adatom, a finer k-mesh than the energies' moved an energy of adsorption by up to 0.004 eV (0.2%), a wider cell (where the site was the same) by 0.009 eV (0.5%), and more held layers by 0.07 eV (4.1%), where the percentages are of those energies' mean size.", "method": "Plane-wave PAW DFT. rev-vdW-DF2 made the structures and vibrations, from starts that learned potentials proposed, and r²SCAN+rVV10, optB88-vdW and RPBE are single points on those structures. optB88-vdW is close kin to rev-vdW-DF2, so their agreement shows little, and RPBE has no dispersion, so it binds large fragments too weakly. A star marks what is adsorbed. Each fragment is alone in its cell on a clean face, where a film that grows is crowded and rough. Energies are electronic, with no zero-point energy unless they say so. The slab is Hf24Si24, with its lowest 20 atoms held, in a cell of 1.07 nm² by 25 Å, with a dipole correction. Its k-mesh is 2×2 shifted for structures and 3×3 for energies, which are extrapolated from a Gaussian smearing of 0.2 eV. Each energy had a search for lower electronic states. rev-vdW-DF2's also tested for a magnet, and the other methods have spin only where it found one. Free molecules and solids were relaxed in rev-vdW-DF2 too, in cells and meshes of their own, and each method has one cutoff for them and the slab. Atoms count as bonded within 1.22 times the sum of their covalent radii plus 0.1 Å, and hollows of different stacking aren't told apart. Wavenumbers are with the slab held still, so by the reduced mass the stretch of a bond to one of its atoms is too low, by up to about half where that atom is much the lighter.", "search": "The learned potential PET-MAD relaxed 112 starts, which were made by docking it at random sites. It then tried 96 changes to the lowest. Another learned potential relaxed 144 more starts. DFT relaxed 3 of the proposed structures.", "known_errors": ["Against 9 binding energies of H, O and small molecules on Ru, Rh and Ir, derived from measurements, the mean absolute error was 0.33 eV (29% of the mean size) in rev-vdW-DF2, 0.49 (43%) in r²SCAN+rVV10, 0.33 (29%) in optB88-vdW and 0.29 (25%) in RPBE. In rev-vdW-DF2, all of them were too strong. RPBE's error is mostly that of NH₃ and two alkanes, which it binds too weakly or not at all. In rev-vdW-DF2, 7 differences between them of over 0.2 eV (0.61 on average) were 25% off, and 100% had the right sign. So rev-vdW-DF2 missed our pass mark (0.2 eV and 25%, with differences under 50% off and 85% right in sign). Trends between faces are barely tested. No measured case had a halogen, a precursor or a large ligand, or was on Mo or a compound.", "In all 26 whole reactions that were checked against tabulated enthalpies (of metal halides, carbonyls and RuO₄), all four methods put the way from the gaseous precursor to the film too far uphill, by a mean 1.6 to 1.9 eV a molecule (47% to 57% of the mean size). Their spread doesn't show this error, and how it's shared among the steps is unknown.", "A random 75 early fragments were searched again, about three times as hard and from another seed. In rev-vdW-DF2 that found a state over 0.1 eV lower (3% of a mean formation energy) in 6 of them, by at most 0.8 eV. The larger ones among them had had about 50 to 65 starts on PET-MAD, where later ones have 112."], "first_starts_that_became_something_else_on_PET-MAD": {"HfH(cyclo[CCHCHCHCH])Cl2*": 1, "HfCpCl* + Cl*": 1, "Hf(CHCHCHCHCHCl)Cl*": 1}, "formation_energy_eV": {"reaction": "Hf(solid) + 5 CH4(g) + 2 HCl(g) → HfCpCl2* + 8.5 H2(g)", "rev-vdW-DF2": -0.5, "r²SCAN+rVV10": -0.21, "optB88-vdW": -0.7, "RPBE": 1.63, "range": "2.33 eV, 307% of their mean size (0.49 eV without RPBE)", "signs": "differ, but only by RPBE's"}, "in_rev-vdW-DF2": {"bonded": "Hf to 3 Hf and 2 Si; Cl to 1 Hf (×2)", "bonds_to_the_slab_Å": {"Hf1–Si(s)": [2.68, 2.81], "Hf1–Hf(s)": [3.48, 3.56, 3.61], "Cl12–Hf(s)": [2.62], "Cl13–Hf(s)": [2.57]}, "own_bonds_Å": {"Hf1–C2": 2.5, "Hf1–C4": 2.5, "C2–C4": 1.42, "Hf1–C6": 2.5, "C4–C6": 1.43, "Hf1–C8": 2.51, "C6–C8": 1.42, "Hf1–C10": 2.49, "C2–C10": 1.42, "C8–C10": 1.42, "Hf1–Cl12": 2.49, "Hf1–Cl13": 2.51}, "bader_charge_e": -0.07, "bader_charges_e": {"Hf1": 1.78, "C2": -0.14, "C4": -0.18, "C6": -0.17, "C8": -0.13, "C10": -0.15, "Cl12": -0.68, "Cl13": -0.69}, "work_function_eV": {"clean": 4.4, "with_it": 3.85}, "d_band_centre_of_the_bonded_atoms_when_clean_eV": 1.4, "largest_move_of_a_slab_atom_Å": 0.19, "wavenumbers_cm-1": "48 53 55 61 89 95 114 127 198 228 245 264 270 280 290 594 598 790 798 799 830 833 882 894 1001 1014 1055 1058 1121 1251 1356 1360 1422 1430 3103 3132 3136 3146 3157", "poses_and_their_eV_above_it_on_the_structures_mesh": [["Hf to 3 Hf and 2 Si; Cl to 1 Hf (×2)", 0.0], ["Hf to 3 Hf and 2 Si; Cl to 1 Hf (×2)", 0.02], ["Hf to 3 Hf and 2 Si; C to 1 Hf; Cl to 1 Hf (×2)", 0.04]], "structure_Å": "Hf1 0.00 0.00 1.86; C2 -0.63 -1.84 3.43; H3 -0.09 -2.78 3.33; C4 -1.81 -1.50 2.73; H5 -2.36 -2.15 2.06; C6 -2.16 -0.16 3.10; H7 -3.03 0.40 2.76; C8 -1.20 0.30 4.04; H9 -1.19 1.28 4.51; C10 -0.24 -0.73 4.23; H11 0.63 -0.68 4.87; Cl12 0.41 2.42 2.30; Cl13 2.21 -1.14 2.22; Si(s) 0.63 0.24 -0.86; Hf(s) -0.94 -1.97 -0.86; Hf(s) 2.35 -1.71 -0.28; Hf(s) 0.02 2.86 -0.26; Si(s) -1.72 0.70 -0.08"}, "run_times": ["a search for a fragment's poses with the learned potential PET-MAD (61 atoms): 568 s on 16 vCPUs (Intel Xeon).", "relaxations with a learned potential, and not DFT (61 atoms): 21 s on one shared H100.", "rev-vdW-DF2 relaxation of a slab, 4 runs (48 to 61 atoms): 69 to 441 s each on 16 vCPUs (AMD EPYC, Intel Xeon).", "rev-vdW-DF2 single point on a slab, with a search for lower electronic states, 4 runs (48 to 61 atoms): 46 to 537 s each on 16 vCPUs (AMD EPYC, Intel Xeon).", "r²SCAN+rVV10 single point on a slab, with a search for lower electronic states, 2 runs (48 to 61 atoms): 94 to 297 s each on 16 vCPUs (AMD EPYC, Intel Xeon).", "optB88-vdW single point on a slab, with a search for lower electronic states, 2 runs (48 to 61 atoms): 55 s each on 16 vCPUs (AMD EPYC, Intel Xeon).", "RPBE single point on a slab, with a search for lower electronic states, 2 runs (48 to 61 atoms): 33 to 68 s each on 16 vCPUs (AMD EPYC, Intel Xeon).", "rev-vdW-DF2 force constants of an adsorbate by finite differences in the DFT code, 3 runs (61 atoms): 408 to 474 s each on 16 vCPUs (AMD EPYC, Intel Xeon)."]}